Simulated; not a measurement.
{"formula": "BaCuSeF", "space_group": "P4/nmm", "property": "electric field gradients and quadrupole couplings", "method": {"name": "r²SCAN", "program": "dft", "known_error": "In our tests on 74 crystals, 83 quadrupole couplings of various elements lay typically 10% from the measured ones, and within 25% four times in five, though small ones can be far off."}, "notes": ["The gradients are for atoms at rest. Vzz is the tensor's principal value of largest size. A coupling is the size of eQVzz/h, for the isotope's tabulated quadrupole moment Q (Stone, IAEA, INDC(NDS)-0833, 2021).", "The remaining notes are on the crystal's structure and ground state.", "r²SCAN puts Cu's and Ag's filled d levels too high, so such a compound's gap is typically 0.6 to 1.1 eV too narrow, and can close."], "structure": {"origin_choice": 2, "cell": {"a": 4.221, "c": 9.174}, "sites": [["Ba", "2c", 0.25, 0.25, 0.3289], ["Cu", "2a", 0.75, 0.25, 0], ["Se", "2c", 0.25, 0.25, 0.8484], ["F", "2b", 0.75, 0.25, 0.5]], "relaxed_in": "r²SCAN", "starting_structure": "a calculated one from the Materials Project"}, "values": {"sites": {"Ba": {"Vzz_1e21_V_per_m2": -0.79, "asymmetry": 0.0, "isotope": "137Ba", "quadrupole_coupling_size_MHz": 4.51, "highest_NQR_line_MHz": 2.26}, "Cu": {"Vzz_1e21_V_per_m2": 1.0, "asymmetry": 0.0, "Vzz_axis": "along c", "isotope": "63Cu", "quadrupole_coupling_size_MHz": 5.31, "highest_NQR_line_MHz": 2.65}, "Se": {"Vzz_1e21_V_per_m2": -1.82, "asymmetry": 0.0}, "F": {"Vzz_1e21_V_per_m2": 0.96, "asymmetry": 0.0}}}, "ground_state": {"method": "r²SCAN", "program": "dft", "energy_above_hull_meV_per_atom": 0, "magnetic_order": "none"}, "notes_on_the_results": {"notes": ["By Löwdin's projections, Cu's d orbitals hold 9.85 electrons, and dxy + dx²−y² − (dxz + dyz)/2 − dz² is +0.01, with z along the axis of Vzz. These counts move charge from anions to cations, so they compare only between sites with like neighbours, and to about 0.03 electron. A positive imbalance makes Vzz more positive, but uneven p orbitals, which aren't counted, often outweigh it."]}, "run_times": {"this_property": ["r²SCAN single point with electric field gradients (8 atoms, 256 k-points): 11 s on 4 vCPUs (Intel Xeon).", "r²SCAN single point (8 atoms, 256 k-points): 9 s on 4 vCPUs (AMD EPYC).", "Together these used 80 vCPU-seconds."]}}